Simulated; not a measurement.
{"title": "H* + H* → H₂(g), at the two atoms of one dimer (Si–H and Si–H) on Si(001)-2×1, with one C atom in the nearest like top site that isn't bonded to the site", "sort": "recombinative desorption", "process": "epitaxy on Si from the vapour, or its doping, pretreatment or contamination", "equation": "H* + H* → H₂(g)", "surface": "Si(001)-2×1, with one C atom in the nearest like top site that isn't bonded to the site: rows of dimers, eight to a cell. It is clean but for the reacting site. The site is the two atoms of one dimer (Si and Si), which each bear H. In the equation, * marks a group on the surface.", "series": [{"series": "recombinative desorption, as a guest atom changes (reaction: H* + H* → H₂(g); crystal: Si; face: (001)-2×1; cover of the other sites: none; at the two atoms of one dimer (Si–H and Si–H))", "what_changes": "a guest atom", "here": "with one C atom in the nearest like top site that isn't bonded to the site"}, {"series": "recombinative desorption, as the reaction changes (crystal: Si; face: (001)-2×1; cover of the other sites: none; site: the two atoms of one dimer; a guest atom: with one C atom in the nearest like top site that isn't bonded to the site)", "what_changes": "the reaction", "here": "H* + H* → H₂(g), at the two atoms of one dimer (Si–H and Si–H)"}, {"series": "recombinative desorption, as the cover of the other sites changes (reaction: H* + H* → H₂(g); crystal: Si; face: (001)-2×1; a guest atom: with one C atom in the nearest like top site that isn't bonded to the site; at the two atoms of one dimer (Si–H and Si–H))", "what_changes": "the cover of the other sites", "here": "none"}, {"series": "recombinative desorption, as the site changes (reaction: H* + H* → H₂(g); crystal: Si; face: (001)-2×1; cover of the other sites: none; a guest atom: with one C atom in the nearest like top site that isn't bonded to the site)", "what_changes": "the site", "here": "at the two atoms of one dimer (Si–H and Si–H)"}], "method": {"slab": "The slab has 7 atomic layers, and was built at the bulk's r²SCAN+rVV10 lattice constants. Its lowest two layers are held, as is the underside's ending of H. The top's reconstruction and cover were chosen, and weren't tested against others. For this record DFT relaxed all but the 64 held atoms of the slab's 146 (Si₁₁₁CH₃₄), in a periodic cell of 15.37 by 15.37 Å at 90° (2.36 nm²) that is 22.5 Å high.", "dft": "Plane-wave PAW DFT in our DFT code, with a cutoff of 510 eV (around which the plane waves fade out), the single k-point (0.25, 0.25), Gaussian smearing of 0.02 eV and a dipole correction. Each gas is one molecule in a box, at the same cutoff. Structures were converged on r²SCAN+rVV10's own forces, to 0.03 eV/Å unless a doubt says otherwise, by our optimiser, in which a learned potential only chooses the next point. Each energy is then a single point with a search for lower electronic states, magnetic ones included. The values in HSE06-D3(BJ), rev-vdW-DF2 and RPBE are such single points on r²SCAN+rVV10's structures, and not those methods' own minima or saddles. RPBE has no dispersion term, so can put a state that dispersion binds, as it does a large adsorbed molecule, far too high.", "search": "Paths were searched with the potential PET-MAD (PET-MAD-S 1.6, learned from r²SCAN without spin), with D3(BJ) added. From 3 choices of reacting atoms it relaxed 95 poses with the bonds half made, tried to climb from 6 of them to saddles, and drove the bonds from 10 other starts, and found 16 paths, repeats included. 2 of the lowest paths were then tried in DFT. The record gives one that runs downhill from the gas if there is one, and otherwise the lowest, preferring those without side reactions. Each saddle has a negative curvature in DFT, and was followed down on both sides. A lower path, or another reaction altogether, may exist.", "zero_point_terms": "They are harmonic, from the vibrations of 8 atoms at and around the reacting bonds, with all the others held. Each is for r²SCAN+rVV10's own states, and needn't suit a method whose value is between others."}, "known_errors": ["This sort of step missed our check against measurements. Against 6 measured barriers to the desorption of H₂ from Si, Ge and diamond, and of HCl and HBr from Ge, with zero-point terms added and the lowest of our mechanisms for each, r²SCAN+rVV10 was off by 0.33 eV on average (15% of their mean size), and too high in 4. On the same structures the error was 0.34 eV (15%) in HSE06-D3(BJ), 0.43 eV (19%) in rev-vdW-DF2, 0.49 eV (21%) in RPBE. Of 8 differences over 0.3 eV between those cases, r²SCAN+rVV10 had the right sign in 8, and was off by 0.63 eV (39%) on average. Most of the references rest on desorption peaks with an assumed prefactor, and are uncertain by about 15%. The largest misses, on diamond, are each for one mechanism. ", "In 94 random steps of this kind, a second search with two to four times the tries found a path more than 0.1 eV lower, or one with no barrier, in 6, where barriers averaged 1.0 eV. Six slower ones hadn't ended, and neither search can find a mechanism that wasn't among its routes.", "On our structures, mostly of non-metals, VASP's single points repeated 133 of r²SCAN+rVV10's barriers to 0.008 eV on average (1% of their mean size), and 159 reaction energies to 0.012 eV (1%). A finer k-mesh moved such values by under 0.01 eV on average (under 1%), and by 0.17 eV at most.", "Energies are electronic ones, extrapolated to no smearing, with no zero-point, thermal or entropy terms and no spin–orbit coupling. They hold for this slab and coverage, and the slab's size wasn't varied for this case."], "reacting_bonds": {"site_and_mechanism": "the two groups join and leave", "bonds_to_form": ["H145–H146"], "bonds_to_break": ["Si11–H145", "Si12–H146"]}, "outcome": "One saddle was found on the path.", "values": [{"quantity": "barrier", "definition": "The energy of the saddle less that of the surface before the step.", "eV": {"r²SCAN+rVV10": 2.47, "HSE06-D3(BJ)": 2.43, "rev-vdW-DF2": 2.31, "RPBE": 2.32}, "agreement": "The slab's 3 methods with dispersion span 0.16 eV, or 6% of r²SCAN+rVV10's value.", "zero_point_term_to_add_eV": {"r²SCAN+rVV10": -0.1}}, {"quantity": "reverse barrier", "definition": "The energy of the saddle less that of the path's end.", "eV": {"r²SCAN+rVV10": 0.39, "HSE06-D3(BJ)": 0.45, "rev-vdW-DF2": 0.52, "RPBE": 0.58}, "agreement": "The slab's 3 methods with dispersion span 0.13 eV, or 33% of r²SCAN+rVV10's value.", "zero_point_term_to_add_eV": {"r²SCAN+rVV10": 0.01}}, {"quantity": "reaction energy", "definition": "The energy of the products apart less that of the surface before the step. It's negative where the step releases energy. The surface after is the lowest of 3 relaxed forms.", "eV": {"r²SCAN+rVV10": 2.13, "HSE06-D3(BJ)": 2.07, "rev-vdW-DF2": 1.86, "RPBE": 1.73}, "agreement": "The slab's 3 methods with dispersion agree on the sign, and span 0.27 eV, or 13% of r²SCAN+rVV10's value. RPBE, without dispersion, has the same sign as r²SCAN+rVV10.", "zero_point_term_to_add_eV": {"r²SCAN+rVV10": -0.16}}, {"quantity": "reaction energy before anything leaves", "definition": "The energy of the path's end less that of the surface before the step.", "eV": {"r²SCAN+rVV10": 2.07, "HSE06-D3(BJ)": 1.98, "rev-vdW-DF2": 1.79, "RPBE": 1.74}, "agreement": "The slab's 3 methods with dispersion agree on the sign, and span 0.28 eV, or 14% of r²SCAN+rVV10's value. RPBE, without dispersion, has the same sign as r²SCAN+rVV10.", "zero_point_term_to_add_eV": {"r²SCAN+rVV10": -0.11}}, {"quantity": "desorption energy of what leaves", "definition": "The energy of the products apart less that of the path's end. It includes the surface's relaxation afterwards, and no barrier to it was searched for.", "eV": {"r²SCAN+rVV10": 0.06, "HSE06-D3(BJ)": 0.09, "rev-vdW-DF2": 0.06, "RPBE": -0.01}, "agreement": "The slab's 3 methods with dispersion agree on the sign, and span 0.03 eV.", "zero_point_term_to_add_eV": {"r²SCAN+rVV10": -0.05}}], "rate_constants": {"about": "log₁₀ of rates in s⁻¹ over one saddle at one site, by harmonic transition-state theory. Each takes its method's energies, and r²SCAN+rVV10's quantum vibrations of the atoms that the zero-point terms cover, with those under 50 cm⁻¹ raised to that. The spread is that of the methods with dispersion. It isn't the whole error, since tunnelling, other paths, anharmonic motion and the other atoms' entropy are left out. None is given where a barrier is too low for the theory, or from a molecule that the method binds by under 3kT. They haven't been checked against measurements, and aren't rates of growth or etching.", "tables": [{"of": "From the surface before the step over the saddle.", "rates": [{"celsius": 400, "log10_per_second": {"r²SCAN+rVV10": -4.5, "HSE06-D3(BJ)": -4.2, "rev-vdW-DF2": -3.3, "RPBE": -3.3}, "spread_in_decades": 1.2}, {"celsius": 600, "log10_per_second": {"r²SCAN+rVV10": -0.3, "HSE06-D3(BJ)": -0.1, "rev-vdW-DF2": 0.6, "RPBE": 0.5}, "spread_in_decades": 0.9}, {"celsius": 800, "log10_per_second": {"r²SCAN+rVV10": 2.3, "HSE06-D3(BJ)": 2.4, "rev-vdW-DF2": 3.0, "RPBE": 3.0}, "spread_in_decades": 0.7}, {"celsius": 1000, "log10_per_second": {"r²SCAN+rVV10": 4.0, "HSE06-D3(BJ)": 4.2, "rev-vdW-DF2": 4.7, "RPBE": 4.6}, "spread_in_decades": 0.7}]}]}, "notes": ["HSE06-D3(BJ)'s values are less sure, since the program warned of the surface before the step, the saddle, the path's end and the surface after the step (dispersion reference change)."], "states": {"about": "All of these are r²SCAN+rVV10's, unless a key names another method. An atom's number is its place in the cell, and a bonded neighbour is any atom within about 1.3 times the sum of the covalent radii, which at a saddle can be a mere contact. Energies count from the surface before the step, with any arriving gas far away. An imaginary wavenumber is from DFT's curvature along a direction that the optimiser's model gave, so its size is a lower limit. Stiff vibrations are the harmonic ones above 1300 cm⁻¹, of the atoms around the reacting bonds alone. Bader's charges are left out where their basins were doubtful, and on a slab with covalent bonds between like atoms, where their signs can mislead. Löwdin's are on another scale, and are too positive by the electrons that their orbitals miss, as their mean shows. A slab's gap and edges are those of the whole thin slab at its k-points, surface states and underside included, so they aren't the material's own. Those points omit Γ, so they can overstate even the slab's gap, and serve only to compare states. Where a molecule has no bound empty level, its LUMO is a state of its box. The dipole is the whole cell's, and is positive where its positive end is on top.", "in_order": [{"state": "the surface before the step", "is": "a minimum", "energy_eV": 0.0, "lengths_Å": {"H145–H146": 3.48, "Si11–H145": 1.49, "Si12–H146": 1.49}, "stiff_vibrations_per_cm": [2159, 2171], "bonded_neighbours_Å": {"Si11": "H145 1.49, Si12 2.40, Si27 2.40, Si23 2.41", "Si12": "H146 1.49, Si24 2.35, Si28 2.36, Si11 2.40", "H145": "Si11 1.49", "H146": "Si12 1.49"}, "loewdin_charges_e": {"Si11": 0.13, "Si12": 0.17, "H145": -0.04, "H146": -0.04, "mean of all atoms": 0.04}, "gap_eV": {"r²SCAN+rVV10": 0.64, "HSE06-D3(BJ)": 1.02}, "band_edges_from_the_vacuum_eV": {"r²SCAN+rVV10": {"highest_filled": -5.26, "lowest_empty": -4.62}, "HSE06-D3(BJ)": {"highest_filled": -5.42, "lowest_empty": -4.41}}, "dipole_e_Å": -0.19}, {"state": "the path's start", "is": "a minimum", "energy_eV": 0.0, "lengths_Å": {"H145–H146": 3.47, "Si11–H145": 1.49, "Si12–H146": 1.49}}, {"state": "the saddle", "is": "a saddle", "energy_eV": 2.47, "lengths_Å": {"H145–H146": 0.97, "Si11–H145": 1.67, "Si12–H146": 2.07}, "angles_deg": {"Si11–H145–H146": 77, "Si12–H146–H145": 149}, "imaginary_wavenumber_per_cm": 813, "stiff_vibrations_per_cm": [1428, 1869], "bonded_neighbours_Å": {"Si11": "H145 1.67, H146 1.74, Si27 2.40, Si23 2.42, Si12 2.43", "Si12": "Si24 2.38, Si28 2.39, Si11 2.43", "H145": "H146 0.97, Si11 1.67", "H146": "H145 0.97, Si11 1.74"}, "loewdin_charges_e": {"Si11": 0.22, "Si12": -0.18, "H145": 0.06, "H146": 0.15, "mean of all atoms": 0.04}, "gap_eV": {"r²SCAN+rVV10": 0.62, "HSE06-D3(BJ)": 1.0}, "dipole_e_Å": -0.15}, {"state": "the path's end", "is": "a minimum", "energy_eV": 2.07, "lengths_Å": {"H145–H146": 0.75, "Si11–H145": 3.13, "Si12–H146": 3.96}, "stiff_vibrations_per_cm": [4370], "bonded_neighbours_Å": {"Si11": "Si12 2.34, Si27 2.38, Si23 2.38", "Si12": "Si11 2.34, Si24 2.38, Si28 2.39", "H145": "H146 0.75", "H146": "H145 0.75"}, "loewdin_charges_e": {"Si11": 0.23, "Si12": -0.14, "H145": 0.04, "H146": 0.04, "mean of all atoms": 0.04}, "gap_eV": {"r²SCAN+rVV10": 0.56, "HSE06-D3(BJ)": 0.95}, "dipole_e_Å": -0.23}, {"state": "the surface after the step", "is": "a minimum", "bonded_neighbours_Å": {"Si11": "Si12 2.33, Si27 2.38, Si23 2.38", "Si12": "Si11 2.33, Si24 2.37, Si28 2.39"}, "loewdin_charges_e": {"Si11": 0.22, "Si12": -0.13, "mean of all atoms": 0.04}, "gap_eV": {"r²SCAN+rVV10": 0.55, "HSE06-D3(BJ)": 0.94}, "band_edges_from_the_vacuum_eV": {"r²SCAN+rVV10": {"highest_filled": -5.27, "lowest_empty": -4.72}, "HSE06-D3(BJ)": {"highest_filled": -5.44, "lowest_empty": -4.5}}, "dipole_e_Å": -0.26}, {"state": "the leaving gas", "is": "a molecule of H₂", "lengths_Å": {"H145–H146": 0.74}, "stiff_vibrations_per_cm": [4429], "bonded_neighbours_Å": {"H145": "H146 0.74", "H146": "H145 0.74"}, "loewdin_charges_e": {"H145": 0.04, "H146": 0.04, "mean of all atoms": 0.04}, "homo_lumo_gap_eV": {"r²SCAN+rVV10": 10.91, "HSE06-D3(BJ)": 11.49}}]}, "structures": {"about": "Positions in Å of the reacting groups and the atoms that hold them, with the vacuum along +z. The slab is periodic in its plane, so two bonded atoms may be printed a cell apart. The minima and saddles are r²SCAN+rVV10's.", "the path's start": "Si11 8.35 7.58 14.99; Si12 10.74 7.68 15.02; Si23 7.89 5.55 13.77; Si24 11.38 5.81 13.74; Si27 7.80 9.60 13.82; Si28 11.42 9.57 13.77; H145 7.85 7.59 16.40; H146 11.32 7.66 16.39", "the saddle": "Si11 8.52 7.60 14.70; Si12 10.89 7.69 15.24; Si23 7.89 5.48 13.73; Si24 11.36 5.86 13.79; Si27 7.81 9.70 13.79; Si28 11.41 9.52 13.80; H145 8.16 7.65 16.33; H146 9.13 7.70 16.32", "the path's end": "Si11 8.69 7.58 14.59; Si12 10.92 7.68 15.29; Si23 7.88 5.49 13.77; Si24 11.36 5.89 13.80; Si27 7.81 9.65 13.81; Si28 11.42 9.49 13.81; H145 6.87 7.93 17.11; H146 7.56 8.02 17.38"}, "run_times": ["relaxations with the learned potential PET-MAD and D3(BJ) (146 atoms): 76 s on 8 vCPUs (AMD EPYC).", "r²SCAN+rVV10 relaxation in our DFT code, with the learned potential PET-MAD choosing the steps, 7 runs (144 to 146 atoms): 50 to 90 s each on 16 vCPUs (AMD EPYC).", "r²SCAN+rVV10 single point in our DFT code, with a search for lower electronic states, 11 runs (144 to 146 atoms): 106 to 216 s each on 16 vCPUs (AMD EPYC).", "search for the step's paths with the learned potential PET-MAD and D3(BJ) (146 atoms): 841 s on 16 vCPUs (AMD EPYC).", "r²SCAN+rVV10 search for saddles and their ends in our DFT code, with the learned potential PET-MAD choosing the steps (146 atoms): 1,040 s on 16 vCPUs (AMD EPYC).", "r²SCAN+rVV10 relaxation of a molecule in our DFT code, with the learned potential PET-MAD choosing the steps (2 atoms): 15 s on 8 vCPUs (AMD EPYC).", "r²SCAN+rVV10 single point of a molecule in our DFT code, with a search for lower electronic states (2 atoms): 18 s on 8 vCPUs (AMD EPYC).", "rev-vdW-DF2 single point of a molecule in our DFT code, with a search for lower electronic states (2 atoms): 12 s on 8 vCPUs (AMD EPYC).", "RPBE single point of a molecule in our DFT code, with a search for lower electronic states (2 atoms): 6 s on 8 vCPUs (AMD EPYC).", "HSE06-D3(BJ) single point of a molecule in our DFT code, with a search for lower electronic states (2 atoms): 11 s on 8 vCPUs (AMD EPYC).", "rev-vdW-DF2 single point in our DFT code, with a search for lower electronic states (146 atoms): 57 s on 16 vCPUs (AMD EPYC).", "RPBE single point in our DFT code, with a search for lower electronic states (146 atoms): 38 s on 16 vCPUs (AMD EPYC).", "HSE06-D3(BJ) single point in our DFT code, with a search for lower electronic states (146 atoms): 21 s on one H200.", "rev-vdW-DF2 single points on 3 structures in our DFT code, with a search for lower electronic states (146 atoms): 199 s on 16 vCPUs (AMD EPYC).", "RPBE single points on 3 structures in our DFT code, with a search for lower electronic states (146 atoms): 120 s on 16 vCPUs (AMD EPYC).", "HSE06-D3(BJ) single points on 3 structures in our DFT code, with a search for lower electronic states (146 atoms): 72 s on one H200.", "r²SCAN+rVV10 force constants by finite differences in our DFT code, 4 runs (144 to 146 atoms): 283 to 526 s each on 16 vCPUs (AMD EPYC).", "r²SCAN+rVV10 force constants by finite differences in our DFT code (2 atoms): 23 s on 8 vCPUs (AMD EPYC)."]}